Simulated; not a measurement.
{"formula": "Ru2Si3", "space_group": "Pbcn", "property": "formation and cohesive energy", "units": {"formation energy": "eV per atom", "cohesive energy": "eV per atom"}, "notes": ["These energies are for 0 K, without zero-point motion, and without spin–orbit coupling unless their method names it.", "The starting structure is a calculated one from the Materials Project, with 40 atoms in the primitive cell.", "A method without structure_from relaxed the crystal itself. Its time sums all of its runs on this crystal, with any search of magnetic orders. A method with structure_from starts from that ground state, whose runs its time leaves out, and so does one with relaxed_again_from, which then relaxes the crystal by its own method. Runs on elements and free atoms, which many crystals share, are mostly left out too. Machines differ, so like runs' times can differ severalfold. K-points are counted before symmetry."], "calculated": {"learned potentials": [{"method": "MACE-MPA-0 (a learned potential that was trained on PBE), at its own relaxed structure and not DFT's", "program": "UPET 0.3.1; MACE 0.3.16; ASE 3.30", "values": {"formation energy": -0.594}, "vCPU_hours": 0.43, "longest_run": "The learned potentials MACE-MPA-0, PET-MAD, PET-OMat and PET-OMATPES, relaxation in each (40 atoms): 68 s on 4 vCPUs (AMD EPYC)", "time_is_shared_with": ["PET-MAD", "PET-OMATPES", "PET-OMat"]}, {"method": "PET-MAD (a learned potential that was trained on r²SCAN), at its own relaxed structure and not DFT's", "program": "UPET 0.3.1; MACE 0.3.16; ASE 3.30", "values": {"formation energy": -0.621}, "vCPU_hours": 0.43, "longest_run": "The learned potentials MACE-MPA-0, PET-MAD, PET-OMat and PET-OMATPES, relaxation in each (40 atoms): 68 s on 4 vCPUs (AMD EPYC)", "time_is_shared_with": ["PET-OMATPES", "PET-OMat", "MACE-MPA-0"]}, {"method": "PET-OMat (a learned potential that was trained on PBE), at its own relaxed structure and not DFT's", "program": "UPET 0.3.1; MACE 0.3.16; ASE 3.30", "values": {"formation energy": -0.581}, "vCPU_hours": 0.43, "longest_run": "The learned potentials MACE-MPA-0, PET-MAD, PET-OMat and PET-OMATPES, relaxation in each (40 atoms): 68 s on 4 vCPUs (AMD EPYC)", "time_is_shared_with": ["PET-MAD", "PET-OMATPES", "MACE-MPA-0"]}, {"method": "PET-OMATPES (a learned potential that was trained on r²SCAN), at its own relaxed structure and not DFT's", "program": "UPET 0.3.1; MACE 0.3.16; ASE 3.30", "values": {"formation energy": -0.597}, "vCPU_hours": 0.43, "longest_run": "The learned potentials MACE-MPA-0, PET-MAD, PET-OMat and PET-OMATPES, relaxation in each (40 atoms): 68 s on 4 vCPUs (AMD EPYC)", "time_is_shared_with": ["PET-MAD", "PET-OMat", "MACE-MPA-0"]}], "the local density approximation": [{"method": "LDA", "program": "our DFT code", "notes": ["Its PAW files were made for PBE, and in tests two programs' LDA formation energies typically differed by 0.01 eV per atom, and by 0.02 in oxides."], "values": {"formation energy": -0.69}, "vCPU_hours": 0.68, "longest_run": "Our DFT code, LDA single point (40 atoms, 24 k-points, spin-polarised): 2.5 min on 4 vCPUs (Intel Xeon)"}], "GGAs": [{"method": "AM05", "program": "VASP 6.6.1", "values": {"formation energy": -0.723}}, {"method": "BLYP", "program": "our DFT code", "values": {"formation energy": -0.391}, "vCPU_hours": 0.82, "longest_run": "Our DFT code, BLYP single point (40 atoms, 16 k-points, spin-polarised): 2.5 min on 4 vCPUs (Intel Xeon)"}, {"method": "PBE", "program": "VASP 6.6.1", "values": {"formation energy": -0.618}}, {"method": "PBE", "program": "our DFT code", "values": {"formation energy": -0.619}, "vCPU_hours": 0.73, "longest_run": "Our DFT code, PBE single point (40 atoms, 16 k-points, spin-polarised): 2.1 min on 4 vCPUs (Intel Xeon)"}, {"method": "PBEsol", "program": "our DFT code", "values": {"formation energy": -0.694}, "vCPU_hours": 0.55, "longest_run": "Our DFT code, PBEsol single point (40 atoms, 16 k-points, spin-polarised): 2.5 min on 4 vCPUs (Intel Xeon)"}, {"method": "PBEsol", "program": "VASP 6.6.1", "values": {"formation energy": -0.694}}, {"method": "revPBE", "program": "our DFT code", "values": {"formation energy": -0.601}, "vCPU_hours": 0.7, "longest_run": "Our DFT code, revPBE single point (40 atoms, 16 k-points, spin-polarised): 2.5 min on 4 vCPUs (Intel Xeon)"}, {"method": "RPBE", "program": "our DFT code", "values": {"formation energy": -0.594}, "vCPU_hours": 0.61, "longest_run": "Our DFT code, RPBE single point (40 atoms, 16 k-points, spin-polarised): 2.1 min on 4 vCPUs (Intel Xeon)"}], "GGAs with dispersion forces": [{"method": "BEEF-vdW", "program": "VASP 6.6.1", "values": {"formation energy": -0.581}}, {"method": "optB86b-vdW", "program": "VASP 6.6.1", "values": {"formation energy": -0.593}}, {"method": "optB88-vdW", "program": "VASP 6.6.1", "values": {"formation energy": -0.51}}, {"method": "PBE+D3", "program": "our DFT code", "values": {"formation energy": -0.697}, "vCPU_hours": 0.62, "longest_run": "Our DFT code, PBE+D3 single point (40 atoms, 16 k-points, spin-polarised): 2.0 min on 4 vCPUs (Intel Xeon)"}, {"method": "rev-vdW-DF2", "program": "VASP 6.6.1", "values": {"formation energy": -0.594}}, {"method": "revPBE+D3", "program": "our DFT code", "values": {"formation energy": -0.759}, "vCPU_hours": 0.62, "longest_run": "Our DFT code, revPBE+D3 single point (40 atoms, 16 k-points, spin-polarised): 2.5 min on 4 vCPUs (Intel Xeon)"}, {"method": "rVV10", "program": "VASP 6.6.1", "values": {"formation energy": -0.481}}, {"method": "vdW-DF-cx", "program": "VASP 6.6.1", "values": {"formation energy": -0.637}}, {"method": "vdW-DF2", "program": "VASP 6.6.1", "values": {"formation energy": -0.293}}, {"method": "vdW-DF3-opt2", "program": "VASP 6.6.1", "values": {"formation energy": -0.602}}, {"method": "BEEF-vdW, with its ensemble's spread", "program": "VASP 6.6.1", "relaxed_again_from": "r²SCAN", "uncertainty_of_the_calculation": {"formation energy": 0.17}, "values": {"formation energy": -0.581}}], "meta-GGAs": [{"method": "LAK", "program": "VASP 6.6.1", "values": {"formation energy": -0.552}}, {"method": "MS2", "program": "VASP 6.6.1", "values": {"formation energy": -0.497}}, {"method": "OFR2", "program": "VASP 6.6.1", "notes": ["In our tests this functional took one or more elements, which it isn't run on, to energies that seem too low by over 0.1 eV per atom. A compound could do the same."], "values": {"formation energy": -0.584}}, {"method": "revTPSS", "program": "VASP 6.6.1", "notes": ["In our tests this functional took one or more elements, which it isn't run on, to energies that seem too low by over 0.1 eV per atom. A compound could do the same."], "values": {"formation energy": -0.705}}, {"method": "r²SCAN", "program": "our DFT code", "values": {"formation energy": -0.623, "cohesive energy": 5.94}, "vCPU_hours": 0.52, "longest_run": "Our DFT code, r²SCAN single point with band energies (40 atoms, 54 k-points, bands at 69 k-points): 42 s on 16 vCPUs (AMD EPYC)"}, {"method": "r²SCAN", "program": "VASP 6.6.1", "values": {"formation energy": -0.618, "cohesive energy": 5.93}}, {"method": "r²SCAN+D3", "program": "our DFT code", "values": {"formation energy": -0.66}, "vCPU_hours": 0.78, "longest_run": "Our DFT code, r²SCAN+D3 single point (40 atoms, 16 k-points, spin-polarised): 2.7 min on 4 vCPUs (Intel Xeon)"}, {"method": "r²SCAN+D4", "program": "our DFT code", "values": {"formation energy": -0.654}, "vCPU_hours": 0.64, "longest_run": "Our DFT code, r²SCAN+D4 single point (40 atoms, 16 k-points, spin-polarised): 3.1 min on 4 vCPUs (Intel Xeon)"}, {"method": "r²SCAN+rVV10", "program": "our DFT code", "values": {"formation energy": -0.63, "cohesive energy": 6.2}, "vCPU_hours": 0.56, "H100_GPU_hours": 0.001, "longest_run": "Our DFT code, r²SCAN+rVV10 single point (40 atoms, 96 k-points): 2.0 min on 4 vCPUs (Intel Xeon Platinum 8175M)"}, {"method": "r²SCAN-L", "program": "VASP 6.6.1", "notes": ["In our tests this functional took one or more elements, which it isn't run on, to energies that seem too low by over 0.1 eV per atom. A compound could do the same."], "values": {"formation energy": -0.503}}, {"method": "SCAN", "program": "VASP 6.6.1", "values": {"formation energy": -0.669}}], "hybrid functionals": [{"method": "B3LYP", "program": "our DFT code", "values": {"formation energy": -0.58}, "vCPU_hours": 6.4, "longest_run": "Our DFT code, B3LYP single point (40 atoms, 18 k-points, spin-polarised): 3.6 min on 32 vCPUs (AMD EPYC)"}, {"method": "HSE06", "program": "our DFT code", "values": {"formation energy": -0.802}, "vCPU_hours": 6.5, "longest_run": "Our DFT code, HSE06 single point (40 atoms, 18 k-points, spin-polarised): 6.3 min on 32 vCPUs (AMD EPYC)"}, {"method": "HSE06", "program": "VASP 6.6.1", "values": {"formation energy": -0.808}}, {"method": "HSE06+D3", "program": "our DFT code", "values": {"formation energy": -0.891}, "vCPU_hours": 5.5, "H100_GPU_hours": 0.001, "longest_run": "Our DFT code, HSE06+D3 single point (40 atoms, 18 k-points, spin-polarised): 4.1 min on 32 vCPUs (AMD EPYC)"}, {"method": "HSEsol", "program": "our DFT code", "values": {"formation energy": -0.843}, "vCPU_hours": 15, "longest_run": "Our DFT code, HSEsol relaxation (40 atoms, 18 k-points, 7 steps): 25 min on 16 vCPUs (AMD EPYC)"}, {"method": "PBE0", "program": "our DFT code", "values": {"formation energy": -0.835}, "vCPU_hours": 6.8, "longest_run": "Our DFT code, PBE0 relaxation (40 atoms, 18 k-points, 6 steps): 5.9 min on 16 vCPUs (Intel Xeon)"}, {"method": "r²SCAN0", "program": "our DFT code", "values": {"formation energy": -0.875}, "vCPU_hours": 6.3, "longest_run": "Our DFT code, r²SCAN0 single point (40 atoms, 18 k-points, spin-polarised): 4.7 min on 32 vCPUs (AMD EPYC)"}, {"method": "r²SCANh", "program": "our DFT code", "values": {"formation energy": -0.722}, "vCPU_hours": 5.5, "longest_run": "Our DFT code, r²SCANh single point (40 atoms, 18 k-points, spin-polarised): 4.0 min on 32 vCPUs (AMD EPYC)"}], "quantum Monte Carlo and coupled clusters": [{"method": "diffusion Monte Carlo", "program": "QMCPACK 4.4.0; Quantum ESPRESSO 7.5", "structure_from": "r²SCAN", "uncertainty_of_the_calculation": {"cohesive energy": 0.08}, "notes": ["Spin–orbit coupling, which is left out, lowers the free atoms by about 0.09 eV per atom, by measured or calculated levels, so the cohesive energy of Ru₂Si₃ is too high by up to about that much, here and in a functional alike."], "values": {"cohesive energy": 5.84}, "notes_on_the_results": {"notes": ["In our tests, compounds of Nb, Mo, Rh, Pd, W and Pt were bound too weakly, by up to 1.5 eV for each such atom, and some compounds of Ru may be too, so the cohesive energy of Ru₂Si₃ may be up to 0.60 eV per atom too low, beyond its error."]}}]}, "without_a_value": [{"methods": ["r²SCAN in ABINIT"], "why": "It gave no result. Our own script stopped ABINIT's run of band energies, because its log had been silent for 30 minutes. But ABINIT logs only the first k-point of such a run, so it was probably still working. That is listed as an error, though the stop was ours."}, {"methods": ["AFQMC on cohesion, on r²SCAN in our DFT code"], "why": "Our set-up doesn't run it: Its cell has over 96 electrons to be walked, which is too many for the memory that a run is given here, in the larger basis that a cohesive energy needs."}, {"methods": ["the RPA on formation and cohesion, on r²SCAN in our DFT code"], "why": "Our set-up doesn't run it: For the cell of this crystal, with 40 atoms in 549 Å³, one of the RPA's runs could outlast the 20 hours on 32 vCPUs that a run is given here. The time also goes by a cell's electrons and its symmetry."}]}